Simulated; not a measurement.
{"formula": "Cu2InAlS4", "space_group": "I-4", "property": "point defect", "of": {"defect": "Al on In's site"}, "method": {"name": "r²SCAN supercell at one k-point, searched from several starting structures in PBEsol, corrected for its size, and set against HSE06's band edges", "program": "VASP 6.6.1, with our DFT code for the band edges and the permittivity, and pydefect 0.10.1 for the correction"}, "notes": ["Charges from +2 to −2 were calculated, in a supercell of 48 atoms whose images lie 10.1 Å apart. There, at one mean-value k-point, away from Γ, VASP relaxed 15 defect structures with PBEsol, and then, with r²SCAN, the best at each charge that the defect held. A relaxation stops, often at its first step in the second functional, once it is predicted to gain under 4 meV more in the first or 8 meV in the second, and that gain is counted. One that runs out of steps may have up to 50 meV left. The size correction (after Kumagai and Oba) uses a static permittivity of 9.2 to 9.7 by axis.", "An electron that might trap itself beside it wasn't sought. Only the nearest neighbours are listed, so longer bonds may be left out.", "The remaining notes are on the crystal's structure and ground state.", "r²SCAN puts Cu's and Ag's filled d levels too high, so such a compound's gap is typically 0.6 to 1.1 eV too narrow, and can close."], "caution": "Some of these results are doubtful; see the notes after them.", "values": {"host_band_gap_eV": 2.06, "stable_charges": [0], "transition_levels": [], "formation_energy_with_fermi_level_at_valence_band_top_eV": {"0": 0.06}, "formation_energy_with_fermi_level_in_mid_gap_eV": 0.06, "growth_for_these_energies": {"favours_the_defect": "most", "chemical_potentials_from_elements_at_0_K_eV": {"Al": -1.57, "In": -0.25}, "in_equilibrium_with": ["solid CuAlS₂ from the Materials Project", "solid CuInS₂ from the Materials Project"]}}, "structure": {"cell": {"a": 5.406, "c": 10.805}, "sites": [["Cu", "2a", 0, 0, 0], ["Cu", "2c", 0, 0.5, 0.25], ["In", "2b", 0, 0, 0.5], ["Al", "2d", 0, 0.5, 0.75], ["S", "8g", 0.2319, 0.2399, 0.8674]], "relaxed_in": "r²SCAN", "starting_structure": "a calculated one from the Materials Project"}, "ground_state": {"method": "r²SCAN", "program": "our DFT code", "energy_above_hull_meV_per_atom": 5, "magnetic_order": "none"}, "notes_on_the_results": {"notes": ["Aligned by the mean electrostatic potential, HSE06's valence-band top lies 0.77 eV below r²SCAN's, and its conduction-band bottom 0.10 eV above r²SCAN's, whose gap is 1.19 eV with the supercell's settings. Unless it is said below, a deep level stays put while those edges move, so its depth changes by that edge's shift.", "The defect is neutral at every Fermi level, with no level in the gap.", "At a charge of 0, it has 4 S at 2.28 Å, where In had 4 S at 2.48 Å.", "These energies put the crystal 5 meV per atom above its competing phases of other formulas, which is within the functional's error, so it is taken as level with them, which narrows the chemical potentials' range or fixes them.", "With the Fermi level at the valence-band top, the formation energy is 5.46 eV at a charge of −2. By these runs that charge is never stable, and in a larger cell the defect may not keep it."], "on_the_method": {"known_error": "This sort of defect wasn't checked systematically, but donors' levels deeper than 0.1 eV were 0.4 eV from measured ones on average, and anion vacancies' 0.6 eV; formation energies were 0.5 eV off for Schottky and Frenkel pairs, nearly all in halides, and a like calculation of neutral oxygen vacancies was 0.8 eV off."}}, "run_times": {"this_property": ["Our DFT code, r²SCAN single point (8 atoms, 75 k-points): 6 s on 4 vCPUs (Intel Xeon 6975P-C).", "Our DFT code, HSE06 single point (8 atoms, 5×5×5 k-mesh): 42 s on 16 vCPUs (AMD EPYC).", "Our DFT code, r²SCAN single point with band energies (8 atoms, 128 k-points, bands at 4 k-points): 8 s on 4 vCPUs (AMD EPYC).", "Our DFT code, r²SCAN DFPT Γ-point phonons, permittivity and Born charges with their ground state (8 atoms, 128 k-points, further k-points of its own for the field's response): 32 s on 16 vCPUs (AMD EPYC 9R45).", "pydefect, finite-size charge corrections, 13 runs: 2 to 3 s each on 4 vCPUs (AMD EPYC), summing to 34 s.", "Its runs, timed or not, include those on the perfect crystal, and any on an element, but not those behind its hull of competing phases."]}}